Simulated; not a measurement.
{"material": "amorphous Hf₀.₆Si₀.₄O₂ on InP", "family": "amorphous insulators on silicon, germanium and other cubic channels", "design": {"channel": "InP", "host": "Hf", "guest": "Si", "share": 0.4, "nitrogen": 0}, "what": "one periodic stack of amorphous Hf₀.₆Si₀.₄O₂ and InP(001), with two interfaces", "formula": "Hf30In48O112P40Si20", "method": "A stack is periodic, with two abrupt interfaces on InP(001), and has no native oxide, interlayer, hydrogen or fixed charge. Both of the channel's faces end in In. The insulator has just enough extra anions to take the electrons of the faces' cut bonds. The insulator was melted and quenched between the faces by the learned potential PET-MAD, with every mass set to 25 u, under restraints that keep the channel whole, its back bonds free of anions, the anions apart and the film unpolarised. Then r²SCAN relaxed it for up to about eight steps at one k-point, with the channel's inner planes held, and lined up the two sides by the potentials at their atoms. The insulator's edges are medians over 6 cells of the glass alone, which PET-MAD quenched and r²SCAN relaxed. They are from PBE0 with 1/ε∞ of exact exchange, in one snapshot of PET-MAD's zero-point and 300 K vibrations. The channel's edges are HSE06's at r²SCAN's lattice, with the valence edge raised as spin–orbit coupling raises r²SCAN's. The code is our DFT code, but for the channel's lattice and spin–orbit shift and the glass's ε∞, which are VASP's.", "check_against_measurements": {"summary": "This method failed its check, against internal photoemission from one group on 12 channels and photoemission from seven groups on silicon. Between channels, a change in the insulator's conduction edge over the channel's valence edge was 0.68 eV off (root mean square), where 0.5 was allowed and predicting no change gives 0.70. A change of insulator was 0.69 eV off for electrons, against 0.64, and 0.87 for holes, against 0.92. Without silica, both were about twice as far off as predicting no change. Against internal photoemission, the conduction edges of insulators other than silica lay 0.5 eV too low on silicon, on average, and 0.5 eV too high on germanium. Barriers for holes were 0.7 eV too high on average, and Al₂O₃'s and HfO₂'s on silicon 0.9 to 2.3 eV too high. Nine of the alloy channels weren't compared, SiGe among them. The channel's gap, which the barrier for electrons subtracts, is unchecked, as are the density, the permittivity and the bonds.", "properties": {}}, "caveats": ["The potential feels no long-range field, and it sets where the ions near the interface end up, and so the interface's dipole. Melting eight pairs again in r²SCAN moved their mean barriers by up to 0.7 eV, and the standard errors leave that out.", "A stack has a gap if r²SCAN gives it over 0.3 eV at its one k-point. The others are averaged in, and the mean is unsound if they are the majority.", "By our own rule, a cell is partly crystallised if its cations' strongest Bragg peak is over half a perfect crystal's. Glassy ones have 0.15 to 0.4 of it, and some lie between.", "The hybrid's gaps of these glasses can miss those of real films by about 2 eV either way. Silica's is 9.9 eV against a measured 8.9 (Afanas'ev and Stesmans, 2000)."], "this_stack": {"electron_barrier_ev": 3.542, "hole_barrier_ev": 2.501, "r2scan_gap_at_one_k_point_ev": 1.548}, "mean_of_all_stacks": {"electron_barrier_ev": 3.292, "hole_barrier_ev": 2.752, "percent_with_a_gap": 100.0}, "partly_crystallised": false, "strongest_bragg_peak_of_the_cations": 0.198, "mean_atom_of_the_channel_faces": {"bonds_to_insulator_anions": 2.375, "bonds_to_insulator_cations": 0.125, "bonds_along_the_face": 0.0, "share_with_under_four_bonds": 0.062}, "largest_force_left_ev_angstrom": 0.511, "quench_ps": 13.8, "structure_from_learned_potential": {"lattice_angstrom": [[11.81, 0.0, 0.0], [0.0, 11.81, 0.0], [0.0, 0.0, 33.748]], "sites_fractional": [["In", 0.9997, 0.0049, 0.4402], ["In", 0.2262, 0.2282, 0.4357], ["In", 0.9979, 0.5063, 0.4329], ["In", 0.2511, 0.7512, 0.4351], ["In", 0.5361, 0.0428, 0.4294], ["In", 0.7518, 0.2847, 0.4367], ["In", 0.5109, 0.5026, 0.4541], ["In", 0.7942, 0.782, 0.4442], ["P", 0.128, 0.3781, 0.394], ["P", 0.3781, 0.1394, 0.3917], ["P", 0.1316, 0.8859, 0.3942], ["P", 0.3928, 0.6245, 0.4011], ["P", 0.615, 0.3926, 0.3939], ["P", 0.8757, 0.1376, 0.397], ["P", 0.6433, 0.8814, 0.397], ["P", 0.8733, 0.6376, 0.3933], ["In", 0.0006, 0.2524, 0.3502], ["In", 0.2563, 0.0051, 0.3497], ["In", 0.0068, 0.7566, 0.3505], ["In", 0.2596, 0.5055, 0.3522], ["In", 0.5057, 0.2608, 0.3487], ["In", 0.7595, 0.0079, 0.3507], ["In", 0.5091, 0.7561, 0.353], ["In", 0.7507, 0.5056, 0.3503], ["P", 0.125, 0.125, 0.3062], ["P", 0.375, 0.375, 0.3062], ["P", 0.125, 0.625, 0.3062], ["P", 0.375, 0.875, 0.3062], ["P", 0.625, 0.125, 0.3062], ["P", 0.875, 0.375, 0.3062], ["P", 0.625, 0.625, 0.3062], ["P", 0.875, 0.875, 0.3062], ["In", 0.0, 0.0, 0.2625], ["In", 0.25, 0.25, 0.2625], ["In", 0.0, 0.5, 0.2625], ["In", 0.25, 0.75, 0.2625], ["In", 0.5, 0.0, 0.2625], ["In", 0.75, 0.25, 0.2625], ["In", 0.5, 0.5, 0.2625], ["In", 0.75, 0.75, 0.2625], ["P", 0.125, 0.375, 0.2187], ["P", 0.375, 0.125, 0.2187], ["P", 0.125, 0.875, 0.2187], ["P", 0.375, 0.625, 0.2187], ["P", 0.625, 0.375, 0.2187], ["P", 0.875, 0.125, 0.2187], ["P", 0.625, 0.875, 0.2187], ["P", 0.875, 0.625, 0.2187], ["In", 0.0, 0.25, 0.175], ["In", 0.25, 0.0, 0.175], ["In", 0.0, 0.75, 0.175], ["In", 0.25, 0.5, 0.175], ["In", 0.5, 0.25, 0.175], ["In", 0.75, 0.0, 0.175], ["In", 0.5, 0.75, 0.175], ["In", 0.75, 0.5, 0.175], ["P", 0.125, 0.125, 0.1312], ["P", 0.375, 0.375, 0.1312], ["P", 0.125, 0.625, 0.1312], ["P", 0.375, 0.875, 0.1312], ["P", 0.625, 0.125, 0.1312], ["P", 0.875, 0.375, 0.1312], ["P", 0.625, 0.625, 0.1312], ["P", 0.875, 0.875, 0.1312], ["In", 0.0019, 0.9989, 0.0826], ["In", 0.2621, 0.2352, 0.0885], ["In", 0.001, 0.5, 0.0913], ["In", 0.2504, 0.7513, 0.088], ["In", 0.5085, 0.9954, 0.0841], ["In", 0.7564, 0.2413, 0.0866], ["In", 0.5034, 0.4981, 0.0866], ["In", 0.747, 0.7568, 0.0853], ["P", 0.1382, 0.3777, 0.0544], ["P", 0.3837, 0.1196, 0.0412], ["P", 0.1391, 0.8736, 0.0397], ["P", 0.3807, 0.6331, 0.0467], ["P", 0.6258, 0.3636, 0.0459], ["P", 0.8821, 0.1317, 0.0379], ["P", 0.6295, 0.8719, 0.0341], ["P", 0.8877, 0.6315, 0.0485], ["In", 0.0129, 0.2955, 0.0024], ["In", 0.303, 0.9614, 0.994], ["In", 0.0448, 0.711, 0.0023], ["In", 0.2681, 0.4868, 0.0066], ["In", 0.4931, 0.2552, 0.9926], ["In", 0.742, 0.0175, 0.9896], ["In", 0.4559, 0.7728, 0.9928], ["In", 0.7699, 0.4897, 0.0134], ["O", 0.6142, 0.5487, 0.8071], ["O", 0.7459, 0.1275, 0.8669], ["O", 0.1865, 0.9911, 0.5442], ["Hf", 0.3736, 0.2522, 0.603], ["O", 0.24, 0.2782, 0.4931], ["Hf", 0.2697, 0.2087, 0.6971], ["O", 0.8167, 0.5252, 0.8163], ["O", 0.1285, 0.1025, 0.466], ["O", 0.6596, 0.9348, 0.9163], ["Hf", 0.6677, 0.2171, 0.9163], ["Si", 0.834, 0.1809, 0.6359], ["O", 0.7254, 0.3814, 0.8862], ["O", 0.0401, 0.6583, 0.7352], ["Hf", 0.6867, 0.7349, 0.6197], ["O", 0.5628, 0.0029, 0.6069], ["Hf", 0.7384, 0.8904, 0.7727], ["O", 0.0802, 0.8129, 0.7863], ["O", 0.6613, 0.4282, 0.4838], ["O", 0.4345, 0.9055, 0.5463], ["O", 0.2787, 0.7728, 0.5959], ["O", 0.0396, 0.1442, 0.8127], ["O", 0.5847, 0.3327, 0.9456], ["O", 0.8539, 0.3176, 0.6382], ["O", 0.2041, 0.3411, 0.8946], ["O", 0.8778, 0.1897, 0.7553], ["O", 0.6285, 0.1303, 0.9661], ["O", 0.1119, 0.6561, 0.4535], ["O", 0.1216, 0.8963, 0.8644], ["O", 0.0073, 0.1899, 0.5343], ["Hf", 0.6059, 0.1183, 0.8251], ["Si", 0.4778, 0.5574, 0.7945], ["O", 0.5504, 0.2397, 0.869], ["O", 0.2785, 0.562, 0.9036], ["Si", 0.095, 0.6208, 0.5004], ["O", 0.0401, 0.1783, 0.9552], ["Hf", 0.8619, 0.1634, 0.8122], ["Hf", 0.216, 0.6339, 0.6192], ["O", 0.8732, 0.3971, 0.4606], ["O", 0.9261, 0.3284, 0.8259], ["O", 0.4855, 0.1898, 0.643], ["O", 0.6791, 0.5754, 0.6359], ["O", 0.9017, 0.5569, 0.6663], ["Si", 0.2969, 0.9244, 0.7071], ["O", 0.6053, 0.8081, 0.6618], ["O", 0.0609, 0.6828, 0.631], ["Si", 0.5001, 0.0214, 0.5644], ["O", 0.2414, 0.0215, 0.9404], ["O", 0.0761, 0.6992, 0.9014], ["O", 0.6425, 0.943, 0.8442], ["O", 0.9022, 0.5667, 0.5911], ["O", 0.4592, 0.0817, 0.8016], ["O", 0.1143, 0.235, 0.7124], ["O", 0.7923, 0.1646, 0.5145], ["Si", 0.922, 0.4459, 0.8005], ["O", 0.9067, 0.4215, 0.9802], ["Si", 0.3346, 0.0599, 0.7841], ["Hf", 0.8496, 0.4428, 0.9227], ["O", 0.8657, 0.8694, 0.7373], ["Si", 0.6237, 0.6999, 0.5178], ["Hf", 0.0845, 0.2709, 0.8562], ["O", 0.8976, 0.8953, 0.4689], ["O", 0.4106, 0.8541, 0.694], ["O", 0.8806, 0.8153, 0.8869], ["O", 0.4707, 0.5851, 0.7482], ["Hf", 0.3038, 0.3564, 0.7803], ["O", 0.8551, 0.1518, 0.5891], ["O", 0.8586, 0.0346, 0.9353], ["O", 0.5999, 0.0442, 0.5317], ["O", 0.9642, 0.1583, 0.8821], ["Hf", 0.1639, 0.1501, 0.5255], ["O", 0.7083, 0.5088, 0.5537], ["Hf", 0.0311, 0.8242, 0.7306], ["Hf", 0.0694, 0.9757, 0.8107], ["O", 0.0329, 0.5207, 0.8091], ["O", 0.2317, 0.2641, 0.5654], ["O", 0.7397, 0.6658, 0.4923], ["O", 0.3711, 0.2104, 0.9524], ["O", 0.8315, 0.2522, 0.9364], ["O", 0.6037, 0.2627, 0.5371], ["Hf", 0.4096, 0.6551, 0.8843], ["O", 0.705, 0.524, 0.9577], ["O", 0.4495, 0.9887, 0.8833], ["Si", 0.1656, 0.7644, 0.8722], ["O", 0.8473, 0.7519, 0.631], ["O", 0.4149, 0.6367, 0.825], ["O", 0.5666, 0.8048, 0.492], ["Hf", 0.1328, 0.6262, 0.7831], ["O", 0.4243, 0.4194, 0.4992], ["Si", 0.608, 0.4602, 0.6515], ["Si", 0.8805, 0.2142, 0.5474], ["O", 0.2333, 0.5133, 0.5816], ["O", 0.422, 0.3914, 0.5743], ["O", 0.6305, 0.3864, 0.6115], ["Si", 0.9328, 0.643, 0.6297], ["Hf", 0.988, 0.1329, 0.7194], ["O", 0.1785, 0.3361, 0.814], ["Hf", 0.8005, 0.9593, 0.8807], ["Hf", 0.2403, 0.8368, 0.5453], ["Hf", 0.8197, 0.4919, 0.711], ["O", 0.8957, 0.9823, 0.8266], ["O", 0.1213, 0.727, 0.5292], ["O", 0.886, 0.6015, 0.9131], ["O", 0.3267, 0.9573, 0.753], ["Hf", 0.2789, 0.4096, 0.5345], ["O", 0.6319, 0.1617, 0.4643], ["O", 0.9449, 0.7757, 0.9595], ["O", 0.4692, 0.6555, 0.9472], ["O", 0.6062, 0.8673, 0.7385], ["O", 0.5272, 0.777, 0.8822], ["O", 0.3319, 0.7954, 0.4934], ["O", 0.1831, 0.85, 0.7038], ["Hf", 0.5411, 0.4989, 0.945], ["O", 0.7502, 0.603, 0.7455], ["O", 0.5619, 0.0179, 0.6848], ["O", 0.4328, 0.9812, 0.4719], ["O", 0.6833, 0.2716, 0.8094], ["O", 0.9058, 0.4214, 0.7536], ["O", 0.4811, 0.4865, 0.6637], ["O", 0.7053, 0.143, 0.6455], ["O", 0.4272, 0.4354, 0.9854], ["Si", 0.6539, 0.1581, 0.5126], ["O", 0.4494, 0.4197, 0.8056], ["Hf", 0.3704, 0.5183, 0.7067], ["O", 0.4048, 0.1158, 0.5682], ["Hf", 0.799, 0.4366, 0.6004], ["O", 0.1758, 0.5128, 0.5053], ["Hf", 0.2772, 0.9861, 0.8831], ["O", 0.5173, 0.5063, 0.8862], ["O", 0.1892, 0.6854, 0.8351], ["Hf", 0.6074, 0.3859, 0.8448], ["O", 0.1977, 0.1397, 0.8796], ["O", 0.141, 0.5833, 0.9758], ["O", 0.2487, 0.0158, 0.8192], ["O", 0.2896, 0.8, 0.8913], ["O", 0.1732, 0.3634, 0.9672], ["O", 0.2547, 0.5168, 0.7622], ["O", 0.3458, 0.3547, 0.7206], ["O", 0.0529, 0.0009, 0.7489], ["O", 0.6458, 0.7439, 0.5626], ["O", 0.9639, 0.5744, 0.4985], ["Si", 0.7338, 0.6139, 0.793], ["Si", 0.561, 0.9059, 0.883], ["O", 0.8575, 0.3534, 0.5501], ["O", 0.534, 0.5969, 0.5142], ["O", 0.2688, 0.2798, 0.646], ["Hf", 0.145, 0.4851, 0.9227], ["Hf", 0.8099, 0.496, 0.5055], ["Si", 0.5788, 0.0915, 0.6449], ["Si", 0.5452, 0.8848, 0.6958], ["Si", 0.9423, 0.7253, 0.9153], ["Hf", 0.2208, 0.2123, 0.9348], ["O", 0.7381, 0.7448, 0.8045], ["O", 0.0026, 0.4058, 0.8981], ["O", 0.9174, 0.1164, 0.6663], ["O", 0.6839, 0.4184, 0.689], ["Hf", 0.5599, 0.4237, 0.54], ["O", 0.3021, 0.1819, 0.7633], ["O", 0.2842, 0.0454, 0.6848], ["O", 0.2703, 0.6005, 0.6726], ["Si", 0.4489, 0.8726, 0.4983], ["Si", 0.9277, 0.1549, 0.9275], ["O", 0.7229, 0.0592, 0.7869]]}, "structure_after_r2scan": {"lattice_angstrom": [[11.81, 0.0, 0.0], [0.0, 11.81, 0.0], [0.0, 0.0, 33.748]], "sites_fractional": [["In", 0.9915, 0.9997, 0.4393], ["In", 0.2247, 0.2151, 0.4332], ["In", 0.9955, 0.4904, 0.4307], ["In", 0.2321, 0.7351, 0.4308], ["In", 0.5289, 0.0317, 0.4286], ["In", 0.7367, 0.2797, 0.4373], ["In", 0.5017, 0.4854, 0.4522], ["In", 0.7898, 0.7752, 0.4391], ["P", 0.1282, 0.3678, 0.3923], ["P", 0.3779, 0.1323, 0.3897], ["P", 0.1226, 0.8805, 0.3926], ["P", 0.3854, 0.6163, 0.3997], ["P", 0.6089, 0.3879, 0.3916], ["P", 0.8683, 0.1362, 0.3976], ["P", 0.6391, 0.8757, 0.3949], ["P", 0.873, 0.6274, 0.3918], ["In", 0.9956, 0.2468, 0.35], ["In", 0.252, 0.9993, 0.3494], ["In", 0.0018, 0.7516, 0.3495], ["In", 0.2561, 0.5009, 0.3513], ["In", 0.5019, 0.2556, 0.3474], ["In", 0.7567, 0.0057, 0.3506], ["In", 0.503, 0.7501, 0.3526], ["In", 0.747, 0.5011, 0.3496], ["P", 0.125, 0.125, 0.3062], ["P", 0.375, 0.375, 0.3062], ["P", 0.125, 0.625, 0.3062], ["P", 0.375, 0.875, 0.3062], ["P", 0.625, 0.125, 0.3062], ["P", 0.875, 0.375, 0.3062], ["P", 0.625, 0.625, 0.3062], ["P", 0.875, 0.875, 0.3062], ["In", 0.0, 0.0, 0.2625], ["In", 0.25, 0.25, 0.2625], ["In", 0.0, 0.5, 0.2625], ["In", 0.25, 0.75, 0.2625], ["In", 0.5, 0.0, 0.2625], ["In", 0.75, 0.25, 0.2625], ["In", 0.5, 0.5, 0.2625], ["In", 0.75, 0.75, 0.2625], ["P", 0.125, 0.375, 0.2187], ["P", 0.375, 0.125, 0.2187], ["P", 0.125, 0.875, 0.2187], ["P", 0.375, 0.625, 0.2187], ["P", 0.625, 0.375, 0.2187], ["P", 0.875, 0.125, 0.2187], ["P", 0.625, 0.875, 0.2187], ["P", 0.875, 0.625, 0.2187], ["In", 0.0, 0.25, 0.175], ["In", 0.25, 0.0, 0.175], ["In", 0.0, 0.75, 0.175], ["In", 0.25, 0.5, 0.175], ["In", 0.5, 0.25, 0.175], ["In", 0.75, 0.0, 0.175], ["In", 0.5, 0.75, 0.175], ["In", 0.75, 0.5, 0.175], ["P", 0.125, 0.125, 0.1312], ["P", 0.375, 0.375, 0.1312], ["P", 0.125, 0.625, 0.1312], ["P", 0.375, 0.875, 0.1312], ["P", 0.625, 0.125, 0.1312], ["P", 0.875, 0.375, 0.1312], ["P", 0.625, 0.625, 0.1312], ["P", 0.875, 0.875, 0.1312], ["In", 0.9975, 0.001, 0.0835], ["In", 0.2578, 0.2402, 0.0899], ["In", 0.999, 0.5006, 0.0907], ["In", 0.2464, 0.7577, 0.0874], ["In", 0.5121, 0.9866, 0.0871], ["In", 0.7496, 0.2468, 0.0867], ["In", 0.5003, 0.4982, 0.0871], ["In", 0.7499, 0.7512, 0.0864], ["P", 0.1246, 0.3674, 0.0527], ["P", 0.3878, 0.1164, 0.0476], ["P", 0.1307, 0.8766, 0.0373], ["P", 0.3629, 0.6224, 0.046], ["P", 0.6104, 0.3585, 0.0445], ["P", 0.8691, 0.1273, 0.0379], ["P", 0.6251, 0.865, 0.033], ["P", 0.8799, 0.6251, 0.0461], ["In", 0.9894, 0.2885, 0.0015], ["In", 0.2634, 0.0189, 0.9967], ["In", 0.031, 0.7123, 0.0001], ["In", 0.2408, 0.4803, 0.0038], ["In", 0.4622, 0.248, 0.9931], ["In", 0.7267, 0.0208, 0.9899], ["In", 0.4881, 0.7241, 0.9973], ["In", 0.7525, 0.485, 0.0121], ["O", 0.5798, 0.5342, 0.8045], ["O", 0.7032, 0.1068, 0.868], ["O", 0.1765, 0.9629, 0.5396], ["Hf", 0.3668, 0.2214, 0.598], ["O", 0.2479, 0.2502, 0.491], ["Hf", 0.2403, 0.1779, 0.6957], ["O", 0.7828, 0.5077, 0.8151], ["O", 0.1306, 0.0861, 0.4617], ["O", 0.6235, 0.9062, 0.9124], ["Hf", 0.634, 0.2053, 0.9137], ["Si", 0.827, 0.1174, 0.6323], ["O", 0.6876, 0.3662, 0.8864], ["O", 0.9936, 0.6274, 0.7408], ["Hf", 0.6513, 0.746, 0.6118], ["O", 0.5384, 0.9513, 0.6008], ["Hf", 0.7099, 0.876, 0.7752], ["O", 0.0542, 0.7882, 0.7858], ["O", 0.6522, 0.4075, 0.4809], ["O", 0.4171, 0.8758, 0.538], ["O", 0.2746, 0.7499, 0.5939], ["O", 0.0046, 0.1219, 0.8105], ["O", 0.519, 0.3058, 0.938], ["O", 0.8223, 0.2534, 0.6368], ["O", 0.1675, 0.3282, 0.8913], ["O", 0.8503, 0.1694, 0.7516], ["O", 0.603, 0.1204, 0.9649], ["O", 0.0989, 0.6371, 0.4526], ["O", 0.0859, 0.876, 0.8635], ["O", 0.0014, 0.1475, 0.5265], ["Hf", 0.5714, 0.102, 0.8238], ["Si", 0.4445, 0.5374, 0.7904], ["O", 0.5154, 0.2272, 0.8646], ["O", 0.2534, 0.5427, 0.9051], ["Si", 0.0875, 0.5942, 0.4993], ["O", 0.0086, 0.1661, 0.9514], ["Hf", 0.8253, 0.1486, 0.8078], ["Hf", 0.1953, 0.6139, 0.6128], ["O", 0.8642, 0.3934, 0.457], ["O", 0.8934, 0.3106, 0.8215], ["O", 0.5024, 0.1612, 0.6264], ["O", 0.5991, 0.5959, 0.6228], ["O", 0.895, 0.6315, 0.6741], ["Si", 0.2707, 0.8934, 0.7081], ["O", 0.5975, 0.8002, 0.6636], ["O", 0.0386, 0.671, 0.6159], ["Si", 0.4803, 0.9882, 0.5585], ["O", 0.2135, 0.0049, 0.9385], ["O", 0.042, 0.6781, 0.9012], ["O", 0.6069, 0.9259, 0.8402], ["O", 0.89, 0.5093, 0.6099], ["O", 0.4239, 0.0671, 0.8007], ["O", 0.0832, 0.2102, 0.7052], ["O", 0.7822, 0.1204, 0.5167], ["Si", 0.8904, 0.4317, 0.7984], ["O", 0.8818, 0.4099, 0.9778], ["Si", 0.3011, 0.0378, 0.7829], ["Hf", 0.8183, 0.4281, 0.9213], ["O", 0.8386, 0.8486, 0.7407], ["Si", 0.6078, 0.6916, 0.5114], ["Hf", 0.0494, 0.2546, 0.8521], ["O", 0.8932, 0.8832, 0.4657], ["O", 0.3887, 0.8305, 0.6942], ["O", 0.8495, 0.7991, 0.8866], ["O", 0.4373, 0.5647, 0.7443], ["Hf", 0.273, 0.3363, 0.7768], ["O", 0.8749, 0.091, 0.5879], ["O", 0.8276, 0.0212, 0.9334], ["O", 0.5799, 0.0211, 0.5271], ["O", 0.9249, 0.1472, 0.8789], ["Hf", 0.163, 0.1231, 0.5224], ["O", 0.7226, 0.4752, 0.5504], ["Hf", 0.9994, 0.7943, 0.7303], ["Hf", 0.033, 0.9539, 0.8092], ["O", 0.0034, 0.4994, 0.8113], ["O", 0.2199, 0.2417, 0.5626], ["O", 0.7261, 0.6591, 0.4863], ["O", 0.3031, 0.1854, 0.9691], ["O", 0.798, 0.2392, 0.9351], ["O", 0.6015, 0.2423, 0.5363], ["Hf", 0.3748, 0.6355, 0.8788], ["O", 0.6692, 0.4945, 0.9571], ["O", 0.4154, 0.9697, 0.8809], ["Si", 0.1319, 0.7463, 0.8726], ["O", 0.8139, 0.7248, 0.6108], ["O", 0.3752, 0.6144, 0.8202], ["O", 0.5417, 0.7789, 0.481], ["Hf", 0.1044, 0.6033, 0.7848], ["O", 0.4198, 0.4034, 0.4979], ["Si", 0.5958, 0.4723, 0.6441], ["Si", 0.8809, 0.1646, 0.5472], ["O", 0.2248, 0.4957, 0.5754], ["O", 0.414, 0.3633, 0.5708], ["O", 0.6166, 0.3857, 0.6067], ["Si", 0.9106, 0.6367, 0.6263], ["Hf", 0.9634, 0.1047, 0.7182], ["O", 0.1466, 0.3091, 0.8095], ["Hf", 0.765, 0.9405, 0.8798], ["Hf", 0.2341, 0.8115, 0.543], ["Hf", 0.8224, 0.5233, 0.7105], ["O", 0.8557, 0.9614, 0.8242], ["O", 0.1214, 0.6949, 0.529], ["O", 0.8495, 0.591, 0.9174], ["O", 0.3005, 0.9306, 0.7538], ["Hf", 0.2719, 0.3858, 0.5312], ["O", 0.6259, 0.1468, 0.4638], ["O", 0.9223, 0.7727, 0.9589], ["O", 0.4535, 0.6418, 0.9459], ["O", 0.5804, 0.8616, 0.739], ["O", 0.4891, 0.7573, 0.8748], ["O", 0.3111, 0.77, 0.4874], ["O", 0.1587, 0.8134, 0.7062], ["Hf", 0.5083, 0.4773, 0.9408], ["O", 0.7175, 0.5971, 0.7455], ["O", 0.5256, 0.0007, 0.6795], ["O", 0.41, 0.9566, 0.4634], ["O", 0.6587, 0.2554, 0.8084], ["O", 0.879, 0.4169, 0.751], ["O", 0.4794, 0.4537, 0.6675], ["O", 0.7023, 0.061, 0.6351], ["O", 0.3973, 0.424, 0.9839], ["Si", 0.6463, 0.1345, 0.5121], ["O", 0.4201, 0.3993, 0.8016], ["Hf", 0.3488, 0.4899, 0.7013], ["O", 0.3834, 0.0814, 0.5623], ["Hf", 0.7915, 0.3816, 0.6002], ["O", 0.1616, 0.4796, 0.4991], ["Hf", 0.2425, 0.9675, 0.8815], ["O", 0.4846, 0.4933, 0.882], ["O", 0.16, 0.6619, 0.8374], ["Hf", 0.5768, 0.3711, 0.8414], ["O", 0.1597, 0.1228, 0.8784], ["O", 0.1158, 0.5767, 0.9737], ["O", 0.2134, 0.9971, 0.818], ["O", 0.2555, 0.7834, 0.8911], ["O", 0.1328, 0.3553, 0.9631], ["O", 0.2215, 0.4944, 0.7607], ["O", 0.3113, 0.331, 0.7176], ["O", 0.0272, 0.9739, 0.7479], ["O", 0.625, 0.7512, 0.5531], ["O", 0.9538, 0.5599, 0.5012], ["Si", 0.7005, 0.6004, 0.793], ["Si", 0.5257, 0.8852, 0.8786], ["O", 0.8579, 0.2981, 0.5545], ["O", 0.5354, 0.5762, 0.5126], ["O", 0.273, 0.2389, 0.6441], ["Hf", 0.1096, 0.4767, 0.9201], ["Hf", 0.7945, 0.4991, 0.4991], ["Si", 0.5674, 0.0474, 0.637], ["Si", 0.5225, 0.8692, 0.6955], ["Si", 0.9101, 0.7127, 0.9165], ["Hf", 0.1761, 0.2028, 0.932], ["O", 0.7058, 0.729, 0.8069], ["O", 0.9664, 0.3969, 0.8946], ["O", 0.9036, 0.0599, 0.6665], ["O", 0.7112, 0.4571, 0.6712], ["Hf", 0.5582, 0.4044, 0.5399], ["O", 0.2677, 0.1564, 0.7599], ["O", 0.2504, 0.0131, 0.6853], ["O", 0.2484, 0.5665, 0.6655], ["Si", 0.4261, 0.8477, 0.4896], ["Si", 0.8936, 0.1427, 0.9247], ["O", 0.6888, 0.0481, 0.7849]]}, "definitions": "The barrier for holes is the channel's valence edge less the insulator's, and that for electrons is the insulator's conduction edge less the channel's. By our own rule, the glass's valence edge passes over one filled level for every 20 anions, which in oxides usually puts it 0.2 to 0.7 eV under the highest, and with nitrogen can put it further. Its conduction edge passes over up to as many empty levels that are spread over fewer than ten atoms.", "run_times": ["r²SCAN and HSE06 on the channel's crystal in our DFT code (8 atoms): 28 s on 16 vCPUs (AMD EPYC).", "melt, quench and vibrations of the glass with PET-MAD, 6 runs (105 atoms): 1,187 to 1,259 s each on 4 vCPUs (Intel Xeon).", "r²SCAN relaxation of the glass in our DFT code, 6 runs (105 atoms): 178 to 429 s each on 16 vCPUs (AMD EPYC, Intel Xeon).", "levels of the glass in our DFT code, once with HSE06 and twice with dielectric-dependent PBE0, 6 runs (105 atoms): 356 to 573 s each on 16 vCPUs (AMD EPYC, Intel Xeon).", "melt and quench of the insulator on the channel with PET-MAD, 10 runs (250 atoms): 572 to 1,605 s each on 16 vCPUs (AMD EPYC, Intel Xeon).", "r²SCAN relaxation of the stack in our DFT code, 10 runs (250 atoms): 247 to 760 s each on 16 vCPUs (AMD EPYC, Intel Xeon)."]}